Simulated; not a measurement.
{"formula": "BaSr2Ti2O7", "space_group": "I4/mmm", "property": "orbital make-up of the electronic states", "method": {"name": "r²SCAN, with Löwdin's projections of the states", "program": "our DFT code", "known_error": "In our tests on 61 crystals, our DFT code and VASP agreed within 0.05 eV on a centre and 1 point on a share nine times in ten, but another choice of orbitals often changes a share by 10 to 60% of itself, and typically moves a centre by 0.1 eV, or by 0.3 for an early metal's d and 0.7 for a metal's p."}, "notes": ["Our DFT code projects the states on free atoms' orbitals, made orthogonal by Löwdin's method, and our own script averages over energy, so counts and shares are approximate.", "A shell's centre is the mean energy of the middle 80% of its filled states, over all its element's atoms, and its marks are the means around their 10% and 90% points. Its count includes its share of the bonds, so a formally empty shell has one too.", "What a shell has below the lowest energy that is counted, as in the 2s bands of N, O and F, is left out, so its count can be short.", "Energies are from the valence-band top, and states are counted down to −12 eV, or −17 for Ba 5p. A shell may have gaps between its marks, so its centre is a mean and needn't be a level. Weight in a distant band can pull a mark far out, and the centre too.", "The shares of the highest filled and the lowest empty state are means over any states that are degenerate with them. Those within 0.3 eV can differ, since a flatter band nearby can outweigh that state.", "The rest of the states lies in shells that aren't named, such as most elements' outer s, or in no orbital, as between the atoms. Most metals' empty p shells aren't projected on, so their neighbours' counts and shares take in part of that weight.", "The empty d shells of Ba and Sr are projected on for the shares, and not for the counts.", "The d shells of Ba and Sr are wide enough to take in part of the neighbours' states, so their weight in the filled states can be too high.", "These states are calculated without spin–orbit coupling, which would split Ba 5p.", "The remaining notes are on the crystal's structure and ground state.", "The gap in r²SCAN is typically 20 to 30% too narrow, by our tests."], "structure": {"cell": {"a": 3.945, "c": 20.524}, "sites": [["Ba", "2a", 0, 0, 0], ["Sr", "4e", 0, 0, 0.1848], ["Ti", "4e", 0, 0, 0.3997], ["O", "2b", 0, 0, 0.5], ["O", "4e", 0, 0, 0.3057], ["O", "8g", 0, 0.5, 0.0999]], "relaxed_in": "r²SCAN", "starting_structure": "a calculated one, made by putting other elements into a structure from the Materials Project or the Crystallography Open Database and relaxing it with the learned potential PET-OMat"}, "values": {"filled_shells": {"Ba 5p": {"electrons_per_atom": 5.9, "centre_eV": -10.04, "lower_mark_eV": -10.3, "upper_mark_eV": -8.0}, "Ti 3d": {"electrons_per_atom": 2.0, "centre_eV": -3.01, "lower_mark_eV": -4.1, "upper_mark_eV": -1.6}, "O 2p": {"electrons_per_atom": 5.1, "centre_eV": -1.94, "lower_mark_eV": -3.7, "upper_mark_eV": -0.5}}, "shares_within_0.3_eV_of_the_valence_band_top_percent": {"O 2p": 95, "Sr 4d": 2, "Ba 5d": 1, "the rest": 2}, "shares_within_0.3_eV_of_the_conduction_band_bottom_percent": {"Ti 3d": 94, "O 2p": 3, "Sr 4d": 2, "Ba 5d": 1}, "shares_of_the_highest_filled_state_percent": {"O 2p": 97, "Sr 4d": 1, "the rest": 2}, "shares_of_the_lowest_empty_state_percent": {"Ti 3d": 96, "Sr 4d": 2, "Ba 5d": 2}}, "ground_state": {"method": "r²SCAN", "program": "our DFT code", "energy_above_hull_meV_per_atom": 3, "magnetic_order": "none"}, "notes_on_the_results": {"notes": ["The highest energy at which Ba 5p holds most of the states is −9.70 eV, and the next band begins 5.10 eV above that."]}, "run_times": {"this_property": ["Our DFT code, r²SCAN single point with density of states, 2 runs (12 atoms, 7×7×7 k-mesh, 14×14×14 k-mesh for the density of states): 14 to 18 s each on 16 vCPUs (AMD EPYC).", "Of these, the runs added for the analysis of the shells (methods run: r²SCAN) used 3.7 vCPU-minutes.", "Of these, the runs added for the analysis of the band edges (methods run: r²SCAN) used 4.8 vCPU-minutes.", "A calculation may also rest on runs that weren't added for it."]}}